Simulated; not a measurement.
{"material": "amorphous Fe₆₀B₂₅Nb₁₅", "nominal_atomic_percent": {"B": 25.0, "Fe": 60.0, "Nb": 15.0}, "how_its_cells_were_made": "The learned potential PET-OMat-S 1.0 cooled 4 melts of about 100 atoms (starting temperature 2800 to 3200 K) at 77 to 88 K/ps, with its pressure corrected to DFT's, to 45% of their starting temperature, and then to 300 K in a few ps. VASP, in r²SCAN at one k-point, with collinear spin from a ferromagnetic start, then relaxed each glass's atoms and volume at 0 K. So fast a quench leaves more disorder than a real glass has, and the composition may really crystallise or unmix.", "cell": "Number 1 of 4. One cell's values scatter about the glass's.", "atoms_in_the_cell": {"B": 25, "Fe": 60, "Nb": 15}, "structure": {"method": "A learned potential's quench, relaxed in r²SCAN by VASP.", "cubic_cell_side_angstrom": 10.371, "positions_angstrom": {"B": [[9.64, 3.15, 6.7], [8.81, 6.66, 5.2], [0.94, 0.25, 9.59], [3.76, 5.3, 4.91], [1.7, 4.28, 9.62], [8.78, 7.05, 0.37], [7.86, 1.85, 2.3], [9.85, 2.76, 8.4], [1.42, 6.35, 2.81], [3.99, 2.39, 8.82], [3.27, 0.18, 1.72], [0.42, 2.74, 3.73], [8.46, 5.48, 9.99], [5.5, 8.97, 4.98], [5.69, 6.01, 2.68], [3.58, 5.26, 0.9], [7.24, 1.37, 9.14], [9.13, 0.02, 6.39], [10.33, 9.04, 2.89], [7.9, 3.55, 6.31], [1.46, 8.13, 3.08], [3.98, 1.75, 1.31], [2.1, 2.33, 3.83], [3.44, 8.99, 0.89], [7.33, 4.19, 4.84]], "Fe": [[5.82, 2.24, 2.21], [1.45, 9.69, 1.52], [9.29, 0.41, 2.12], [9.64, 2.87, 2.08], [8.76, 8.36, 6.39], [8.58, 4.54, 8.1], [7.33, 8.09, 4.63], [8.43, 7.19, 8.54], [10.15, 3.85, 10.15], [9.01, 9.71, 4.34], [5.36, 4.41, 1.3], [1.6, 4.91, 1.23], [8.32, 1.76, 7.43], [5.64, 10.37, 8.57], [3.2, 4.05, 7.87], [0.76, 0.62, 3.61], [5.43, 4.37, 3.84], [7.57, 5.89, 6.46], [2.51, 7.2, 1.15], [5.25, 10.06, 1.16], [3.89, 1.24, 3.36], [1.48, 4.5, 3.7], [10.14, 6.41, 6.81], [9.58, 4.6, 5.07], [7.39, 0.5, 0.61], [0.32, 1.04, 7.27], [7.51, 5.99, 3.73], [2.41, 0.63, 5.3], [3.98, 6.21, 6.92], [3.63, 5.96, 2.86], [7.55, 3.81, 2.83], [10.12, 7.12, 3.89], [2.37, 6.95, 4.71], [3.68, 8.59, 6.16], [1.9, 7.24, 7.58], [0.68, 4.42, 7.82], [5.14, 6.86, 4.72], [1.68, 8.54, 9.76], [5.66, 4.7, 6.21], [3.42, 3.41, 0.03], [5.9, 8.03, 2.63], [1.94, 5.05, 6.01], [2.18, 9.84, 7.66], [8.08, 9.94, 8.31], [6.24, 2.31, 4.92], [0.25, 6.31, 9.57], [3.44, 3.5, 2.56], [4.78, 0.42, 5.72], [2.91, 5.92, 9.43], [1.11, 2.75, 5.72], [0.24, 7.48, 1.45], [5.46, 2.0, 10.19], [10.37, 8.78, 7.99], [7.09, 0.0, 6.0], [3.19, 1.49, 7.27], [7.08, 6.03, 1.17], [4.82, 6.92, 0.87], [1.57, 2.29, 8.91], [9.54, 1.41, 9.98], [8.35, 8.18, 2.29]], "Nb": [[3.22, 0.47, 9.86], [9.48, 5.39, 1.91], [6.22, 8.07, 7.14], [5.9, 2.57, 7.55], [4.09, 8.16, 9.0], [3.61, 9.03, 3.46], [7.62, 3.33, 0.14], [0.9, 8.99, 5.45], [3.72, 3.02, 5.34], [6.62, 0.07, 3.41], [6.76, 8.33, 10.19], [8.84, 1.94, 4.69], [5.99, 5.58, 8.98], [9.54, 9.18, 10.36], [1.5, 2.0, 1.41]]}}, "density": {"method": "The volume that VASP's r²SCAN gave after the learned potential's quench.", "known_error": "Against 31 measured amorphous metals it was 3% high on average, and its root-mean-square error in a change was 9%.", "g_per_cm3": 7.47}}